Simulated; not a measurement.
{"formula": "SrSb2F12", "space_group": "P-1", "property": "Seebeck coefficient against doping and temperature", "of": {"carriers": "holes"}, "method": {"name": "Boltzmann equation at a constant relaxation time, on r²SCAN's bands with spin–orbit coupling and without rVV10", "program": "The DFT code and BoltzTraP2 26.3.1", "known_error": "In our only tests with gaps over 1 eV in r²SCAN, on three oxides and TiCoSb, whose gaps reach 2.2 eV, it fell short of all 14 measured coefficients, typically by a third. Our checks add no k-points between the lines that a note describes, so a value can occasionally be off by several times what they show, above all where many bands cross near an edge, as in a supercell."}, "notes": ["Each mass is that of one parabolic band with as many holes and the same conductivity or Seebeck coefficient.", "The values without an axis are for grains of all orientations side by side. In so low a symmetry the axes are the conductivity's principal ones, which are found anew at each doping and temperature.", "While one sign of carrier conducts, the coefficient depends on how the relaxation time changes with energy, and not on its length. The second set of values has scattering in proportion to the density of states, which in doped crystals missed measurements by more, nearly always falling short, and sometimes had the wrong sign.", "Doping only moves the Fermi level in the static crystal's bands, which is crude at 10²¹ per cm³. Phonon drag and polarons are left out, and whether the crystal can be so doped or so heated isn't calculated.", "The remaining notes are on the crystal's structure and ground state.", "The gap of a halide in r²SCAN+rVV10 is typically 25 to 35% too narrow, by our tests."], "caution": "Some of these results are doubtful; see the notes after them.", "structure": {"cell": {"a": 4.785, "b": 4.815, "c": 8.762, "alpha": 100.92, "beta": 91.37, "gamma": 97.77}, "sites": [["Sr", "1a", 0, 0, 0], ["Sb", "2i", 0.4113, 0.3062, 0.7246], ["F", "2i", 0.1704, 0.9541, 0.717], ["F", "2i", 0.1295, 0.4531, 0.8615], ["F", "2i", 0.2404, 0.4049, 0.555], ["F", "2i", 0.3559, 0.3358, 0.2115], ["F", "2i", 0.3041, 0.8594, 0.3832], ["F", "2i", 0.4425, 0.7946, 0.0872]], "relaxed_in": "r²SCAN+rVV10", "starting_structure": "a guess, made by putting other elements into another crystal's structure, and relaxing or resizing it with learned potentials"}, "values": {"net_doping_per_cm3": [1e+18, 1e+19, 1e+20, 1e+21], "seebeck_coefficient_microvolt_per_K": {"300 K": [819, 620, 422, 227], "600 K": [890, 692, 493, 296], "900 K": [928, 729, 531, 333]}, "seebeck_coefficient_with_scattering_by_density_of_states_microvolt_per_K": {"300 K": [776, 577, 379, 185], "600 K": [865, 666, 468, 272], "900 K": [918, 719, 521, 324]}, "seebeck_coefficient_by_axis_microvolt_per_K": {"best conducting": {"300 K": [801, 602, 404, 207], "600 K": [865, 666, 468, 270], "900 K": [903, 705, 506, 309]}, "second": {"300 K": [862, 664, 466, 272], "600 K": [918, 720, 521, 322], "900 K": [945, 746, 548, 349]}, "third": {"300 K": [889, 690, 492, 292], "600 K": [957, 758, 560, 361], "900 K": [980, 782, 583, 384]}}, "conductivity_over_relaxation_time_1e18_per_ohm_m_s": {"300 K": [0.0014, 0.014, 0.14, 1.3], "600 K": [0.00089, 0.0088, 0.088, 0.85], "900 K": [0.00068, 0.0068, 0.068, 0.66]}, "conductivity_over_relaxation_time_by_axis_1e18_per_ohm_m_s": {"best conducting": {"300 K": [0.0032, 0.032, 0.31, 2.8], "600 K": [0.0016, 0.016, 0.16, 1.5], "900 K": [0.0011, 0.011, 0.11, 1.1]}, "second": {"300 K": [0.00083, 0.0083, 0.082, 0.81], "600 K": [0.00069, 0.0069, 0.069, 0.68], "900 K": [0.00058, 0.0058, 0.058, 0.58]}, "third": {"300 K": [0.0003, 0.003, 0.03, 0.31], "600 K": [0.00033, 0.0033, 0.033, 0.33], "900 K": [0.00033, 0.0033, 0.033, 0.33]}}, "fermi_level_below_the_valence_band_top_eV": {"300 K": [-0.2, -0.14, -0.08, -0.01], "600 K": [-0.45, -0.33, -0.21, -0.09], "900 K": [-0.71, -0.53, -0.35, -0.17]}, "conductivity_mass_in_electron_masses": {"300 K": [20, 20, 20, 21], "600 K": [32, 32, 32, 33], "900 K": [42, 42, 42, 43]}, "seebeck_mass_in_electron_masses": {"300 K": [12, 12, 12, 12], "600 K": [11, 11, 11, 11], "900 K": [9.6, 9.6, 9.6, 9.5]}, "highest_power_factor_over_relaxation_time_1e10_W_per_m_K2_s": {"300 K": 6.8, "600 K": 7.5, "900 K": 7.3}, "doping_at_that_power_factor_per_cm3": {"300 K": 1e+21, "600 K": 1e+21, "900 K": 1e+21}, "seebeck_coefficient_at_that_power_factor_microvolt_per_K": {"300 K": 227, "600 K": 296, "900 K": 333}, "gap_of_these_bands_eV": 5.77}, "ground_state": {"method": "r²SCAN+rVV10", "program": "dft", "energy_above_hull_meV_per_atom": 0, "magnetic_order": "none"}, "notes_on_the_results": {"notes": ["The holes are so heavy that they may hop rather than move in bands, which the calculation assumes.", "The bands have a gap of 5.77 eV, against a gap of 5.77 eV without spin–orbit coupling.", "Within 0.3 eV of their top, the valence bands have maxima at the zone-boundary point k = (0, 0, 0.5) (one valley), at the zone-boundary point k = (0.5, 0, 0) (one valley, 0.07 eV lower), at the zone-boundary point k = (0, 0.5, −0.5) (one valley, 0.10 eV lower), at a point near k = (0.23, 0.05, −0.29) (2 valleys, 0.12 eV lower) and further off at other points. Here k is in the reciprocal axes of the conventional cell. Valleys with a barrier of under 15 meV between them count as one. Where two bands cross, the interpolation can make the crossing look like a valley.", "The sums count the calculated bands' states within 1.2 eV of the band edges, with BoltzTraP2's limit on the Fermi function's argument (fd._FD_XMAX) set to 60. For the second set, our script finds the mean squared velocity at each energy in bins of 0.005 meV, on up to eight randomly shifted k-meshes.", "BoltzTraP2 interpolated the bands from 638 k-points that symmetry leaves distinct, and misses further points near the edges by about 1 meV. The crystal's lattice planes lie up to 8.6 Å apart, so each k-point near a band edge was put on a line of 12 across the zone, at right angles to those planes. As a check, the sums were repeated with lines of half as many, and with a Fourier series that is smoother from one line to the next, each time with other random shifts. That changes the given tables of Seebeck coefficients and conductivities by 2% or less, with a coefficient's size taken as at least 86 μV/K and at most 500.", "The highest power factor is sought among the dopings of 10¹⁷ to 10²¹ per cm³ that give the coefficient the carriers' own sign, and leave the Fermi level within 0.5 eV of the gap. At 300, 600 and 900 K it is still rising at one of those limits.", "The remaining notes are on the crystal's structure and ground state.", "The crystal's relaxation moved far from the starting structure."]}, "run_times": {"this_property": ["r²SCAN single point (15 atoms, 48 k-points): 12 s on 4 vCPUs (AMD EPYC).", "r²SCAN single point (15 atoms, 216 k-points): 10 s on 16 vCPUs (AMD EPYC).", "r²SCAN single point with band energies (15 atoms, 48 k-points, bands at 175 k-points): 14 s on 16 vCPUs (AMD EPYC).", "r²SCAN single point with band energies (15 atoms, 48 k-points, bands at 15 k-points): 13 s on 4 vCPUs (AMD EPYC).", "r²SCAN+SOC single point with band energies, 2 runs (15 atoms, 48 k-points): 28 s (bands at 90 k-points) and 36 s (bands at 109 k-points) on 16 vCPUs (AMD EPYC).", "r²SCAN+SOC single point with band energies, 2 runs (15 atoms, 48 k-points): 54 s (bands at 236 k-points) and 2.7 min (bands at 237 k-points) on 16 vCPUs (Intel Xeon).", "BoltzTraP2, band interpolation and Boltzmann transport, 3 runs (15 atoms, 19 bands): from 31 s (320 irreducible k-points) to 44 s (638 irreducible k-points) on 4 vCPUs (AMD EPYC), summing to 1.8 min.", "BoltzTraP2, band interpolation and search for valleys (15 atoms, 19 bands, 171 irreducible k-points): 3 s on 4 vCPUs (Intel Xeon).", "Together these used 90 vCPU-minutes."]}}